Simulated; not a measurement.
{"material": "amorphous Ta₆₅Zr₂₉La₆ oxide", "family": "amorphous high-κ oxides", "design": {"base": "Ta", "second": "Zr", "second_percent": 29, "third": "La", "third_percent": 6, "fourth": null, "fourth_percent": 0, "nitrogen": 0}, "nominal_atomic_percent": {"La": 1.82, "O": 69.65, "Ta": 19.73, "Zr": 8.8}, "method": "One cell of this glass, which learned potentials quenched from the melt and DFT then relaxed. One cell's values scatter about the glass's. Springs kept the hot anions from pairing. So fast a quench leaves more disorder than a real glass has, and the composition may really crystallise or unmix. VASP then calculated the cells in r²SCAN+rVV10 at one k-point, without spin. A cell counts as relaxed if no force is over 0.15 eV/Å. A learned potential proposes how the ions follow a strain or a field, and directions in which it slides are pinned. That can leave one cell's modulus a fifth too high. The moduli are Voigt's averages, an upper bound. Neighbours are counted within 1.32 times the cation's usual distance to its three nearest anions, and their means are over the cations. The mean bond length averages each kind of bond's median. The formation energy is from the elements' crystals and molecules, whose runs had their own cutoff and k-meshes, with no correction. The electrons' responses are plain r²SCAN's. The spectrum is of independent electrons on a finer mesh, with the empty bands raised by HSE06's shift. Tauc's line is fitted where α is 30,000 to 200,000 per cm, and no gap is given where it ends well below the cells' lowest transitions. The index is at 633 nm, from ε∞ in a finite field, with that spectrum's dispersion.", "check_against_measurements": {"summary": "Against measurements on dense films and bulk glasses of oxides and oxynitrides, this method's mean error, and its root-mean-square error in a change, were: density 1% low and 5% (45 cases); Young's modulus 18% low and 21% (29 cases); index 1% high and 3% (34 cases); dielectric constant κ 3% low and 37% (76 cases); Tauc gap 13% low and 23% (31 cases, and 1 with no value). Over amorphous materials of all sorts, they were 1% high and 2% for 50 bond lengths, and 1% high and 13% for 53 coordination numbers. No formation energy or thermal conductivity was compared.", "properties": {"density": {"bar": "met", "least_change_taken_as_resolved": "12%"}, "Young's modulus": {"bar": "missed, with an error in a change of 21% (23% among films), against a bar of 11% and 64% for predicting no change", "least_change_taken_as_resolved": "26%"}, "refractive index": {"bar": "missed, with an error in a change of 4.1% among films, against a bar of 3.5% and 19% for predicting no change", "least_change_taken_as_resolved": "7%"}, "dielectric constant κ": {"bar": "missed, with an error in a change of 37% (45% among films), against a bar of 15% and 90% for predicting no change", "least_change_taken_as_resolved": "57%"}, "Tauc gap": {"bar": "missed, with an error in a change of 23%, against a bar of 9% and 39% for predicting no change", "least_change_taken_as_resolved": "26%"}, "mean bond length": {"bar": "missed, with an error in a change of 2.7% among films, against a bar of 2% and 22% for predicting no change", "least_change_taken_as_resolved": "4%"}, "mean coordination number": {"bar": "missed, with an error in a change of 13% (15% among films), against a bar of 10% and 69% for predicting no change", "least_change_taken_as_resolved": "17%"}}}, "atoms_in_the_cell": {"La": 2, "O": 71, "Ta": 20, "Zr": 9}, "density_g_per_cm3": 7.022, "youngs_modulus_gpa": 89.905, "mean_coordination": 5.935, "mean_bond_length_angstrom": 2.049, "formation_energy_ev_per_atom": -3.218, "bulk_modulus_gpa": 69.125, "shear_modulus_gpa": 35.031, "failures": [], "structure_from_the_learned_potential": {"cubic_cell_side_angstrom": 11.222, "positions_angstrom": {"La": [[4.379, 5.657, 3.73], [0.549, 7.35, 10.204]], "O": [[8.178, 0.791, 7.302], [4.787, 7.526, 5.037], [3.267, 9.478, 6.572], [7.46, 2.261, 9.803], [5.626, 0.015, 8.705], [2.43, 0.872, 7.168], [6.611, 4.793, 9.721], [8.848, 3.723, 3.102], [11.063, 6.607, 1.149], [4.468, 2.5, 8.568], [10.564, 5.073, 3.893], [4.023, 5.87, 10.977], [8.403, 4.693, 5.964], [5.292, 0.751, 2.45], [7.115, 7.546, 8.34], [0.796, 1.665, 0.463], [2.426, 7.958, 0.25], [6.084, 9.594, 6.639], [3.327, 1.608, 1.436], [6.603, 7.106, 11.004], [6.327, 3.273, 6.782], [8.488, 11.049, 1.156], [5.317, 3.025, 11.206], [3.962, 5.283, 8.027], [10.193, 2.73, 5.862], [1.039, 1.347, 4.659], [0.362, 8.766, 6.266], [1.877, 3.311, 7.444], [0.237, 5.335, 6.438], [8.535, 5.249, 0.144], [7.115, 9.733, 10.387], [3.692, 3.942, 2.075], [2.475, 6.311, 5.665], [6.259, 9.93, 4.219], [8.424, 8.421, 1.252], [5.73, 3.302, 3.654], [6.423, 4.802, 1.378], [3.767, 1.502, 4.817], [4.553, 9.593, 0.982], [9.114, 7.086, 5.136], [0.727, 1.411, 9.225], [11.031, 0.045, 7.034], [6.836, 5.967, 3.687], [2.171, 5.961, 3.018], [9.253, 2.808, 0.533], [1.995, 10.591, 1.354], [8.826, 9.826, 5.82], [9.87, 2.625, 8.705], [7.061, 2.335, 1.496], [10.076, 0.384, 10.394], [3.829, 3.834, 5.702], [9.926, 9.47, 3.383], [0.128, 4.185, 10.892], [4.468, 8.409, 9.611], [2.684, 3.337, 10.235], [10.805, 9.294, 0.561], [8.935, 6.427, 2.454], [0.511, 3.679, 2.161], [5.924, 0.922, 6.044], [1.094, 9.622, 9.206], [7.912, 0.803, 4.027], [9.25, 5.471, 8.656], [3.611, 9.947, 3.728], [2.901, 0.366, 10.016], [5.26, 7.221, 1.932], [1.507, 6.126, 8.619], [9.198, 10.051, 8.855], [9.252, 7.837, 10.148], [0.102, 7.543, 3.775], [1.482, 3.836, 4.689], [10.272, 1.396, 2.722]], "Ta": [[7.263, 10.86, 5.445], [8.508, 1.264, 2.29], [2.696, 1.819, 8.9], [10.71, 2.485, 10.478], [3.742, 10.815, 2.066], [8.871, 9.796, 10.821], [10.152, 8.142, 1.996], [9.794, 0.526, 8.264], [5.293, 2.675, 5.369], [1.033, 5.927, 4.407], [8.511, 5.377, 4.265], [5.065, 2.559, 1.871], [7.017, 6.563, 1.548], [2.264, 5.224, 7.24], [7.982, 6.508, 9.564], [7.341, 3.578, 11.15], [4.221, 7.753, 0.143], [2.27, 2.276, 5.633], [10.113, 8.636, 5.103], [4.64, 9.271, 5.263]], "Zr": [[10.125, 4.785, 1.541], [4.549, 4.457, 9.734], [2.09, 3.226, 1.013], [10.898, 2.828, 4.04], [1.502, 10.092, 7.306], [5.985, 9.3, 8.726], [1.083, 10.96, 10.87], [9.96, 4.23, 7.146], [6.416, 1.69, 8.163]]}}, "structure_relaxed_by_dft": {"cubic_cell_side_angstrom": 11.145, "positions_angstrom": {"La": [[4.337, 5.61, 3.759], [0.378, 7.251, 10.028]], "O": [[8.156, 0.787, 7.263], [4.817, 7.478, 5.024], [3.367, 9.396, 6.631], [7.429, 2.234, 9.753], [5.477, 0.02, 8.642], [2.443, 0.835, 7.121], [6.574, 4.793, 9.619], [8.799, 3.634, 3.09], [10.973, 6.57, 1.114], [4.44, 2.492, 8.516], [10.477, 5.034, 3.855], [3.914, 5.804, 10.935], [8.344, 4.641, 5.926], [5.274, 0.725, 2.449], [6.978, 7.484, 8.256], [0.837, 1.658, 0.408], [2.25, 7.948, 0.216], [6.121, 9.542, 6.604], [3.295, 1.609, 1.433], [6.545, 7.079, 10.935], [6.308, 3.258, 6.769], [8.38, 10.991, 1.154], [5.28, 3.069, 0.004], [4.0, 5.293, 7.939], [10.164, 2.697, 5.848], [1.042, 1.28, 4.607], [0.45, 8.63, 6.215], [1.859, 3.262, 7.402], [0.278, 5.326, 6.355], [8.618, 5.107, 11.108], [7.009, 9.715, 10.255], [3.679, 3.922, 2.092], [2.513, 6.258, 5.569], [6.277, 9.87, 4.183], [8.269, 8.392, 1.296], [5.727, 3.316, 3.642], [6.52, 4.878, 1.337], [3.763, 1.481, 4.764], [4.449, 9.534, 0.948], [9.077, 7.023, 5.102], [0.675, 1.327, 9.121], [11.011, 11.134, 6.936], [6.775, 5.993, 3.687], [2.147, 5.892, 2.946], [9.21, 2.747, 0.6], [1.916, 10.53, 1.428], [8.826, 9.759, 5.817], [9.83, 2.659, 8.639], [7.007, 2.349, 1.493], [9.955, 0.422, 10.352], [3.808, 3.793, 5.705], [9.843, 9.418, 3.361], [0.164, 4.156, 10.841], [4.329, 8.309, 9.54], [2.655, 3.309, 10.135], [10.665, 9.249, 0.541], [8.858, 6.367, 2.408], [0.5, 3.624, 2.161], [5.873, 0.899, 6.033], [1.055, 9.501, 9.153], [7.875, 0.87, 4.049], [9.281, 5.597, 8.515], [3.576, 9.874, 3.739], [2.863, 0.316, 9.976], [5.09, 7.203, 1.94], [1.541, 6.036, 8.562], [9.222, 9.967, 8.798], [9.098, 7.803, 10.121], [0.109, 7.504, 3.693], [1.485, 3.792, 4.654], [10.25, 1.316, 2.693]], "Ta": [[7.274, 10.805, 5.436], [8.47, 1.291, 2.287], [2.68, 1.771, 8.856], [10.623, 2.455, 10.414], [3.691, 10.759, 2.075], [8.758, 9.764, 10.739], [10.049, 8.078, 1.985], [9.813, 0.52, 8.192], [5.287, 2.651, 5.347], [1.022, 5.885, 4.356], [8.443, 5.324, 4.226], [5.036, 2.539, 1.875], [6.897, 6.698, 1.591], [2.297, 5.165, 7.156], [7.877, 6.447, 9.455], [7.328, 3.579, 11.084], [4.039, 7.704, 0.15], [2.256, 2.218, 5.6], [10.086, 8.568, 5.075], [4.669, 9.224, 5.23]], "Zr": [[10.062, 4.751, 1.503], [4.507, 4.442, 9.654], [2.075, 3.256, 0.994], [10.836, 2.768, 4.003], [1.552, 9.964, 7.279], [5.835, 9.23, 8.649], [1.041, 10.821, 10.836], [9.933, 4.222, 7.104], [6.377, 1.655, 8.13]]}}, "run_times": ["melt and quench on the learned potential PET-MAD-S 1.6 (with VASP's single points, to correct its pressure), 6 runs (102 to 103 atoms): 4,462 to 7,096 s each on 4 vCPUs (AMD EPYC, Intel Xeon).", "r²SCAN+rVV10 relaxation in VASP, 6 runs (102 to 103 atoms): 662 to 1,986 s each on 16 vCPUs (AMD EPYC, Intel Xeon).", "r²SCAN response to a field in VASP, 4 runs (102 atoms): 2,034 to 2,874 s each on 16 vCPUs (AMD EPYC, Intel Xeon).", "r²SCAN+rVV10 force constants in VASP, 4 runs (102 atoms): 489 to 1,065 s each on 16 vCPUs (AMD EPYC, Intel Xeon).", "r²SCAN+rVV10 elastic constants in VASP, 6 runs (102 to 103 atoms): 600 to 1,376 s each on 16 vCPUs (AMD EPYC).", "HSE06 levels in VASP, 4 runs (102 atoms): 270 to 503 s each on 16 vCPUs (AMD EPYC, Intel Xeon).", "r²SCAN optical spectrum in VASP, 4 runs (102 atoms): 580 to 1,138 s each on 16 vCPUs (AMD EPYC, Intel Xeon).", "r²SCAN response to a field in VASP (again, by damped steps, as the Born charges had missed their sum rule) (102 atoms): 2,576 s on 16 vCPUs (AMD EPYC)."]}